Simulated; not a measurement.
{"formula": "Cs5FeO4", "space_group": "P2_1/c", "property": "band gap and magnetic moments under pressure", "method": {"name": "r²SCAN+U+rVV10 (U = 2.5 eV on Fe), from cells of slightly less and more volume with the shape and atoms relaxed, at 0 K", "program": "dft", "known_error": "In our tests of r²SCAN on nine mostly stiff crystals without moments, the gap's dE/d ln V was on average 1.0 eV from the measured one and its dE/dP 7 meV per GPa, though a soft crystal's error per GPa can be many times that, and those tests say nothing of a magnet's slopes."}, "notes": ["The remaining notes are on the crystal's structure and ground state.", "In our tests on oxides, the gap in r²SCAN with a U missed measured ones by 0.5 eV on average, and was about as often too wide as too narrow.", "r²SCAN+U+rVV10 can choose the wrong magnetic order, or give one to a crystal that really has none."], "caution": "The crystal's structure or ground state is in some doubt; see the notes after the results.", "values": {"gap_slope_with_pressure_meV_per_GPa": 211, "gap_slope_with_log_volume_eV": -5.8, "least_direct_gap_slope_with_log_volume_eV": -6.14, "log_moment_slope_with_log_volume": 0.01, "hydrostatic_bulk_modulus_GPa": 27.5}, "structure": {"cell": {"a": 11.309, "b": 12.618, "c": 7.189, "beta": 99.65}, "sites": [["Cs", "4e", 0.0037, 0.1399, 0.4234], ["Cs", "4e", 0.1319, 0.0721, 0.9507], ["Cs", "4e", 0.2667, 0.7014, 0.5033], ["Cs", "4e", 0.3525, 0.175, 0.6766], ["Cs", "4e", 0.4955, 0.5762, 0.2475], ["Fe", "4e", 0.2465, 0.5327, 0.8921], ["O", "4e", 0.1102, 0.5975, 0.7453], ["O", "4e", 0.2299, 0.5358, 0.1517], ["O", "4e", 0.258, 0.1135, 0.3215], ["O", "4e", 0.3901, 0.6065, 0.8586]], "relaxed_in": "r²SCAN+U+rVV10 (U = 2.5 eV on Fe)", "starting_structure": "a calculated one from the Materials Project"}, "ground_state": {"method": "r²SCAN+U+rVV10", "program": "dft", "energy_above_hull_meV_per_atom": 0, "band_gap_eV": 2.13, "magnetic_order": "ferrimagnetic", "kind_of_order_is_decided_in_this_method": false}, "notes_on_the_results": {"notes": ["With 2% less and more volume (steps of 0.02 in ln V), and the shape and atoms relaxed, in the same magnetic order, the pressure changes by +0.59 and −0.51 GPa, which is a bulk modulus of 27.5 GPa. Each 1% of volume changes a by 0.20%, b by 0.37% and c by 0.39%, and the angles too.", "The r²SCAN+U+rVV10 gap changes by +119 meV when squeezed and by −113 meV when stretched, so dE/d ln V is −5.80 eV and dE/dP is 211.3 meV per GPa.", "The least direct gap changes by +125 meV when squeezed and by −120 meV when stretched, so its dE/d ln V is −6.14 eV and its dE/dP is 223.5 meV per GPa.", "The integral of the spin density's size, which is 0.51 μB per atom, changes by −0.03% when squeezed and by +0.02% when stretched, so d ln m/d ln V is 0.01. The net moment doesn't change.", "The remaining notes are on the crystal's structure and ground state.", "The magnetic order is undecided, since the lowest states are too close to rank with confidence.", "The gap depends on the order: in r²SCAN+U+rVV10 and on the same k-points, another state, with opposed spins and no net moment, has a gap that is 0.06 eV wider."]}, "run_times": {"this_property": ["r²SCAN+U+rVV10 relaxation in a fixed cell, 9 runs (40 atoms, 54 k-points, spin-polarised): from 2.6 min (1 step) to 8.6 min (5 steps) on 16 vCPUs, summing to 44 min.", "r²SCAN+U+rVV10 single point with band energies, 3 runs (40 atoms, 54 k-points, bands at 34 k-points, spin-polarised): 3.1 to 3.6 min each on 16 vCPUs, summing to 10 min.", "Together these used 14 vCPU-hours."]}}